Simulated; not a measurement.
{"reaction": "InCl3(PMe3) → InCl3 + PMe3", "what": "Loss of PMe3 from trichloro(trimethylphosphine)indium as a neutral molecule, in the gas", "ligands": {"PMe3": "trimethylphosphine"}, "about": "Each species is calculated as one uncharged molecule in vacuum, in its lowest form found, whatever its form in a real solid, liquid or vapour. Molecules are chosen to fill series, and some have never been made.", "series": ["Loss of PMe3 from MCl3(PMe3) as a neutral molecule, in the gas", "Loss of L from InCl3L as a neutral molecule, in the gas", "Loss of PMe3 from In(PMe3)Z3 as a neutral molecule, in the gas"], "method": {"program": "The DFT code, in Gaussian basis sets, with all electrons and scalar relativity (X2C).", "structures": "Shapes, conformers and spins were searched with the learned potential OrbMol-v2. The lowest few of each spin were then relaxed in PBE0-D3(BJ), which also gave the harmonic vibrations. That used x2c-TZVPPall on C and H, and the energies' basis on other atoms.", "energies": "Single points on those structures, each with a search for lower electronic states, in x2c-TZVPPall (quadruple zeta from K on) with added diffuse functions, and with no counterpoise correction. Open shells are unrestricted, and so is a singlet where that lowers it. Each species has the spin that is lowest in ωB97M-V, which is the main method. ωB97M(2) is a double hybrid.", "CCSD(T)": "On restricted Hartree–Fock orbitals, in x2c-TZVPPall, plus MP2's change on going to x2c-QZVPPall with added diffuse functions. Hf to Hg instead have cc-pwCVTZ-PP and cc-pwCVQZ-PP, with core potentials. The valence is correlated, with any shells just under it, and the rest is frozen. It isn't extrapolated to a complete basis.", "thermal_terms": "An ideal gas at 1 bar, of rigid rotors with PBE0-D3(BJ)'s unscaled harmonic vibrations. The entropy of modes under about 100 cm⁻¹ is damped by Grimme's formula. Only one conformer counts, so entropies and free energies of floppy molecules are rough. All the methods share these terms, and the spin–orbit shift.", "charges_and_bond_orders": "Intrinsic charges and spin populations come from the DFT code's own form of intrinsic atomic orbitals, and bond orders are Wiberg–Mayer indices in similar orbitals.", "spin_orbit_coupling": "Its shift is that of self-consistent two-component PBE0, in a triple-zeta basis with spin–orbit core potentials on heavy atoms. A light degenerate radical has its first-order lowering instead, and a free F, Cl or Br atom has its hydride's shift plus that lowering (an atom's from the DFT code's built-in PBE atom)."}, "check_against_measurements": "On 25 measured binding enthalpies of neutral ligands (mostly CO on transition metals, and amines and ethers on group 13), ωB97M-V is off by a mean of 13 kJ/mol (12%), and misses the marks that were set beforehand. Its changes between like molecules are 52% off, and 23 of the 27 clear ones have the right sign. The other methods' mean errors are PBE0-D3(BJ) 14% (a miss), r²SCAN-D4 17% (a miss), ωB97M(2) 27% (a miss), CCSD(T) 9.9% on 18. CCSD(T)'s leaves out 2 cases with a free Cu atom or opposed spins, withheld by a rule made after this check showed that such values can be far off.", "check_of_the_search": "Of 139 random reactions that were searched again, with 2.5 times the effort and other random starts, 0 of 263 species and 2 of 32 saddles came out over 4 kJ/mol lower. The largest fall in a barrier was 41 kJ/mol (13%). The reaction enthalpies moved by a mean of 0.1 kJ/mol (0.04%). That leaves out 1 whose repeat hadn't ended.", "products_less_reactants": {"enthalpy_at_298_K_kJ_per_mol": {"ωB97M-V": 139.7, "PBE0-D3(BJ)": 149.2, "r²SCAN-D4": 146.1, "ωB97M(2)": 142.4, "CCSD(T)": 139.0}, "agreement": "The 5 values agree on its sign. They span 10 kJ/mol, or 7% of ωB97M-V's.", "its_parts_kJ_per_mol": {"ωB97M-V electronic energy": 147.1, "spin–orbit shift": 0.0, "PBE0-D3(BJ) zero-point energy": -4.8, "heating to 298 K": -2.6}, "PBE0-D3(BJ)_entropy_at_298_K_J_per_mol_K": 147, "ωB97M-V_Gibbs_energy_at_1_bar_kJ_per_mol": {"298 K": 96, "500 K": 63, "700 K": 30}, "D3(BJ)_dispersion's_part_of_PBE0's_value_kJ_per_mol": 20.5}, "the_broken_bond_in_PBE0-D3(BJ)": {"ligand": "PMe3", "distances_Å": {"In–P": 2.584}, "bond_order": 0.61, "relaxed_force_constant_N_per_m": 100, "ligand's_intrinsic_charge_e": 0.48, "ligand's_Bader_charge_e": 0.33, "electronic_energy_to_part_the_unrelaxed_fragments_kJ_per_mol": 201, "their_relaxation_afterwards_kJ_per_mol": {"the rest": -25, "the ligand": -21}}, "ceilings_on_the_rate": {"method": "A rough ceiling, as no path was searched: the equilibrium constant, times the rate at which the two products would rejoin if every collision of hard spheres 5 Å across did so, and at most kT/h. A barrier to rejoining, a change of spin or the need to line up makes the real rate lower, perhaps by powers of ten. It's the forward rate alone, in the high-pressure limit, so a small molecule at a reactor's pressure can be far slower, and a surface far faster. The rates aren't checked against measurements, and an error of 10 kJ/mol changes one 8-fold at 300 °C. The methods share their entropies, whose error can be tenfold too, and isn't in the spread.", "200 °C": {"log10_of_the_rate_per_s": {"ωB97M-V": 2.3, "PBE0-D3(BJ)": 1.2, "r²SCAN-D4": 1.6, "ωB97M(2)": 2.0, "CCSD(T)": 2.3}, "spread_across_methods_in_powers_of_ten": 1.1, "in_ωB97M-V": {"set_by": "the products' parting", "ΔH_kJ_per_mol": 137, "log10_of_the_prefactor_of_exp(−ΔH/RT)_per_s": 17.4}}, "300 °C": {"log10_of_the_rate_per_s": {"ωB97M-V": 5.0, "PBE0-D3(BJ)": 4.1, "r²SCAN-D4": 4.4, "ωB97M(2)": 4.8, "CCSD(T)": 5.1}, "spread_across_methods_in_powers_of_ten": 0.9, "in_ωB97M-V": {"set_by": "the products' parting", "ΔH_kJ_per_mol": 135, "log10_of_the_prefactor_of_exp(−ΔH/RT)_per_s": 17.4}}, "400 °C": {"log10_of_the_rate_per_s": {"ωB97M-V": 6.9, "PBE0-D3(BJ)": 6.2, "r²SCAN-D4": 6.4, "ωB97M(2)": 6.7, "CCSD(T)": 7.0}, "spread_across_methods_in_powers_of_ten": 0.8, "in_ωB97M-V": {"set_by": "the products' parting", "ΔH_kJ_per_mol": 134, "log10_of_the_prefactor_of_exp(−ΔH/RT)_per_s": 17.3}}}, "species": [{"species": "InCl3(PMe3)", "name": "trichloro(trimethylphosphine)indium", "formula": "C3H9Cl3InP", "spin": "singlet", "starts_relaxed": {"by the learned potential": 32, "by DFT, until clearly higher": 3}, "in_PBE0-D3(BJ)": {"bonds_to_the_centre": [{"ligand": "Cl", "count": 3, "distances_Å": {"In–Cl": 2.349}, "bond_order": 0.8, "relaxed_force_constant_N_per_m": 162, "ligand's_intrinsic_charge_e": -0.43}, {"ligand": "PMe3", "count": 1, "distances_Å": {"In–P": 2.584}, "bond_order": 0.61, "relaxed_force_constant_N_per_m": 100, "ligand's_intrinsic_charge_e": 0.48}], "angles_degrees": {"Cl–In–Cl": [116], "Cl–In–P": [101]}, "centre's_charge_e": {"intrinsic": 0.8, "Bader": 1.54}, "dipole_moment_D": 8.65, "highest_filled_level_eV": -8.02, "orbital_gap_eV": 6.74, "zero_point_energy_kJ_per_mol": 308.7, "entropy_at_298_K_J_per_mol_K": 504, "strongest_harmonic_infrared_bands_[cm⁻¹,km/mol]": [[356, 131], [973, 53], [982, 99], [1318, 30], [1455, 25]], "atoms_Å": "In 0.000 0.000 0.000; Cl -1.355 0.470 -1.860; Cl 1.745 1.512 0.427; Cl 0.461 -2.266 0.410; C -3.118 -0.464 1.883; P -1.614 0.538 1.944; C -2.144 2.267 1.933; C -0.860 0.240 3.560; H -2.843 -1.518 1.931; H -3.788 -0.221 2.709; H -3.624 -0.283 0.934; H -2.644 2.477 0.987; H -1.264 2.907 2.006; H -2.822 2.477 2.761; H -1.554 0.472 4.369; H 0.033 0.860 3.654; H -0.559 -0.807 3.623"}}, {"species": "InCl3", "name": "indium trichloride", "formula": "Cl3In", "spin": "singlet", "starts_relaxed": {"by the learned potential": 16, "by DFT, until clearly higher": 3}, "in_PBE0-D3(BJ)": {"bonds_to_the_centre": [{"ligand": "Cl", "count": 3, "distances_Å": {"In–Cl": 2.294}, "bond_order": 0.93, "relaxed_force_constant_N_per_m": 232, "ligand's_intrinsic_charge_e": -0.34}], "angles_degrees": {"Cl–In–Cl": [120]}, "centre's_charge_e": {"intrinsic": 1.03, "Bader": 1.63}, "dipole_moment_D": 0.0, "highest_filled_level_eV": -9.47, "orbital_gap_eV": 6.54, "zero_point_energy_kJ_per_mol": 8.5, "entropy_at_298_K_J_per_mol_K": 336, "strongest_harmonic_infrared_bands_[cm⁻¹,km/mol]": [[100, 13], [396, 140]], "atoms_Å": "In 0.000 0.000 0.000; Cl 0.502 -2.234 0.143; Cl -2.055 0.668 -0.773; Cl 1.552 1.567 0.632"}}, {"species": "PMe3", "name": "trimethylphosphine", "formula": "C3H9P", "smiles": "CP(C)C", "spin": "singlet"}], "run_times": ["search over shapes, conformers and spins, with the learned potential OrbMol-v2, 3 runs (4 to 17 atoms): 11 to 88 s each on 4 vCPUs (AMD EPYC).", "PBE0-D3(BJ) relaxations and vibrations, in the DFT code (17 atoms): 491 s on 8 vCPUs (AMD EPYC).", "single points in four functionals, with PBE0's charges and bond orders, in the DFT code (17 atoms): 127 s on 8 vCPUs (AMD EPYC).", "PBE0-D3(BJ) relaxations and vibrations, in the DFT code, 2 runs (4 to 13 atoms): 23 to 102 s each on 4 vCPUs (AMD EPYC).", "single points in four functionals, with PBE0's charges and bond orders, in the DFT code, 2 runs (4 to 13 atoms): 27 to 56 s each on 4 vCPUs (AMD EPYC).", "PBE0 single points without and with spin–orbit coupling, in the DFT code (17 atoms): 17 s on 8 vCPUs (AMD EPYC).", "CCSD(T) in a triple-zeta basis, and MP2 in a quadruple-zeta one, in the DFT code (17 atoms): 231 s on 32 vCPUs (AMD EPYC).", "PBE0 single points without and with spin–orbit coupling, in the DFT code, 2 runs (4 to 13 atoms): 5 s each on 4 vCPUs (AMD EPYC).", "CCSD(T) in a triple-zeta basis, and MP2 in a quadruple-zeta one, in the DFT code (4 atoms): 11 s on 8 vCPUs (AMD EPYC).", "CCSD(T) in a triple-zeta basis, and MP2 in a quadruple-zeta one, in the DFT code (13 atoms): 18 s on 16 vCPUs (AMD EPYC).", "PBE0-D3(BJ) single points of the two unrelaxed fragments, in the DFT code (4 atoms): 11 s on 4 vCPUs (AMD EPYC)."]}